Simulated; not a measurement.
{"formula": "LiCaBi", "space_group": "Pnma", "property": "relaxed structure and formation energy", "method": {"name": "r²SCAN+rVV10", "program": "dft", "known_error": "On compounds with a large volume per atom in our tests, it missed measured formation enthalpies by 0.06 eV per atom and volumes by 1.7% on average. Its competing phases and elements may have used one too. Put on one zero, their energies agreed within 0.13 meV per atom in nine of ten, but about one magnetic run in fifty ended in another state."}, "notes": ["A learned potential took the relaxation's first steps, and DFT finished it. No distortion of lower symmetry was looked for, except any that an order of spins or orbitals brings, so the crystal may be unstable against one.", "The values with spin–orbit coupling rest on a further run, with no atom moved. All the others leave it out. In our tests on four compounds of Pb, formation energies lay 0.12 eV per atom below measured enthalpies on average without the coupling, and 0.03 below with it.", "The hull is built from a list of measured and predicted phases of these elements, in the same method. Most of those were relaxed by a learned potential and then loosely by DFT, which in a few left the potential's cell as it was.", "Without spin–orbit coupling, which lowers free atoms of Tl, Pb, Bi and Po, the cohesive energy is too high.", "The formation energy is relative to bcc Li, fcc Ca and rhombohedral Bi.", "Its two gaps alone don't show whether spin–orbit coupling has inverted the bands.", "Without spin–orbit coupling, the gap in r²SCAN+rVV10 of a compound of Pb, Bi or Po can be far wider than the real one, as it is in PbTe and Bi₂Te₃.", "With spin–orbit coupling a gap in r²SCAN+rVV10 is usually too narrow, unless the bands are inverted, so it needn't be nearer the real one than the gap without."], "structure": {"cell": {"a": 7.752, "b": 4.698, "c": 8.441}, "sites": [["Li", "4c", 0.1513, 0.25, 0.072], ["Ca", "4c", 0.0105, 0.25, 0.7026], ["Bi", "4c", 0.2679, 0.25, 0.4001]], "relaxed_in": "r²SCAN+rVV10", "before_relaxation": {"source": "a calculated one from the Materials Project", "space_group": "Pnma", "cell": {"a": 7.815, "b": 4.714, "c": 8.562}, "sites": [["Li", "4c", 0.1481, 0.25, 0.0695], ["Ca", "4c", 0.0137, 0.25, 0.6991], ["Bi", "4c", 0.2673, 0.25, 0.3963]]}}, "values": {"formation_energy_eV_per_atom": -0.968, "energy_above_hull_meV_per_atom": 0, "cohesive_energy_eV_per_atom": 3.1, "band_gap_eV": 0.86, "gap_is_direct": true, "least_direct_gap_eV": 0.86, "density_g_per_cm3": 5.53, "volume_Å3_per_atom": 25.62, "magnetic_order": "none", "formation_energy_with_spin_orbit_eV_per_atom": -0.943, "band_gap_with_spin_orbit_eV": 0.35, "least_direct_gap_with_spin_orbit_eV": 0.35, "dimensions_of_bonding": 3, "is_polar": false, "nearest_neighbours_Å": {"Li–Bi": 2.83, "Ca–Bi": 3.24}, "neighbours": {"Li": "4 Bi (2 at 2.83, 1 at 2.91 and 1 at 2.98 Å), 6 Ca at 3.27 to 3.69 Å and 2 Li at 3.54 Å", "Ca": "5 Bi (1 at 3.24, 2 at 3.31 and 2 at 3.35 Å) and 6 Li at 3.27 to 3.69 Å [1 more Bi at 3.84 Å]", "Bi": "4 Li (2 at 2.83, 1 at 2.91 and 1 at 2.98 Å) and 5 Ca (1 at 3.24, 2 at 3.31 and 2 at 3.35 Å) [1 more Ca at 3.84 Å]"}, "shortest_distances_of_other_pairs_Å": {"Ca–Ca": 3.96}, "lowest_mixture_of_other_formulas": [{"formula": "Li4CaBi2", "space_group": "R-3m", "share_of_atoms": 0.583, "formation_energy_eV_per_atom": -0.759, "structure_is_from": "Alexandria"}, {"formula": "Ca3Bi2", "space_group": "Pnma", "share_of_atoms": 0.417, "formation_energy_eV_per_atom": -1.056, "structure_is_from": "our own calculations"}], "energy_above_that_mixture_meV_per_atom": -85}, "notes_on_the_results": {"notes": ["Learned potentials relaxed some other structures of this formula and put them higher, and DFT didn't calculate them. The nearest is in space group F-43m, and is estimated to lie about 135 meV per atom higher.", "The relaxed crystal is itself among the listed phases, one from the Materials Project, and the Materials Project or the COD lists a sample in its space group.", "No moments survive from a start with parallel spins.", "The band gap is direct, at Γ."]}, "run_times": {"relaxation_and_ground_state": ["r²SCAN+rVV10 single point, 3 runs (12 atoms): from 12 s (54 k-points) to 19 s (128 k-points) on 4 vCPUs (AMD EPYC), summing to 50 s.", "r²SCAN+rVV10 relaxation (12 atoms, 60 k-points, 5 steps): 10 s on 16 vCPUs (AMD EPYC).", "r²SCAN+rVV10 single point with band energies (12 atoms, 90 k-points, bands at 102 k-points): 19 s on 16 vCPUs (AMD EPYC).", "r²SCAN+rVV10 single point with band energies (12 atoms, 90 k-points, bands at 15 k-points): 18 s on 4 vCPUs (AMD EPYC).", "r²SCAN+rVV10+SOC single point with band energies, 2 runs (12 atoms, 54 k-points): 12 s (bands at 13 k-points) and 16 s (with a search for the band edges over many further k-points) on 16 vCPUs (AMD EPYC).", "Together these used 20 vCPU-minutes."]}}